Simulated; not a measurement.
{"formula": "MnCu4Ga", "space_group": "Cmmm", "property": "orbital make-up of the electronic states", "method": {"name": "r²SCAN, with Löwdin's projections of the states", "program": "our DFT code", "known_error": "In our tests on 61 crystals, our DFT code and VASP agreed within 0.05 eV on a centre and 1 point on a share nine times in ten, but another choice of orbitals often changes a share by 10 to 60% of itself, and typically moves a centre by 0.1 eV, or by 0.3 for an early metal's d and 0.7 for a metal's p."}, "notes": ["Our DFT code projects the states on free atoms' orbitals, made orthogonal by Löwdin's method, and our own script averages over energy, so counts and shares are approximate.", "A shell's centre is the mean energy of the middle 80% of its filled states, over all its element's atoms, and its marks are the means around their 10% and 90% points. Its count includes its share of the bonds, so a formally empty shell has one too.", "Energies are from the Fermi level, and states are counted down to −12 eV, or −17 for Ga 4s and Ga 4p. A shell may have gaps between its marks, so its centre is a mean and needn't be a level. Weight in a distant band can pull a mark far out, and the centre too.", "Densities of states are of both spins, and are converged to about 5%, except beside narrow peaks and in dips. Those at the Fermi level are averaged over about 0.1 eV, so beside a steep edge they take in its tail.", "The rest of the states lies in shells that aren't named, such as most elements' outer s, or in no orbital, as between the atoms. Most metals' empty p shells aren't projected on, so their neighbours' counts and shares take in part of that weight.", "The remaining notes are on the crystal's structure and ground state.", "r²SCAN can give a metal moments that are too large, or that the real one lacks, and can choose the wrong order."], "structure": {"cell": {"a": 4.244, "b": 8.289, "c": 4.234}, "sites": [["Mn", "2a", 0, 0, 0], ["Cu", "4i", 0, 0.3307, 0], ["Cu", "4j", 0, 0.1707, 0.5], ["Ga", "2c", 0.5, 0, 0.5]], "relaxed_in": "r²SCAN", "starting_structure": "a calculated one from the Alexandria database"}, "values": {"filled_shells": {"Mn 3d": {"electrons_per_atom": 5.6, "centre_eV": -3.03, "lower_mark_eV": -4.9, "upper_mark_eV": -1.2}, "Cu 3d": {"electrons_per_atom": 9.7, "centre_eV": -3.32, "lower_mark_eV": -4.6, "upper_mark_eV": -2.2}, "Ga 4s": {"electrons_per_atom": 1.4, "centre_eV": -7.25, "lower_mark_eV": -9.7, "upper_mark_eV": -1.5}, "Ga 4p": {"electrons_per_atom": 3.0, "centre_eV": -3.92, "lower_mark_eV": -6.9, "upper_mark_eV": -0.7}}, "states_at_the_fermi_level_per_eV_per_atom": 0.28, "mean_states_per_eV_per_atom_in_ranges_from_the_fermi_level": {"−1.5 to 0 eV": 0.4, "−0.3 to 0 eV": 0.33, "0 to 0.3 eV": 0.24, "0 to 1.5 eV": 0.29}, "shares_at_the_fermi_level_percent": {"Ga 4p": 22, "Mn 3d": 22, "Cu 3d": 19, "Ga 4s": 3, "the rest": 33}, "states_at_the_fermi_level_per_eV_per_atom_of_its_element": {"Mn 3d": 0.36, "Cu 3d": 0.08, "Ga 4s": 0.059, "Ga 4p": 0.37}}, "ground_state": {"method": "r²SCAN", "program": "our DFT code", "energy_above_hull_meV_per_atom": 40, "magnetic_order": "ferromagnetic"}, "notes_on_the_results": {"notes": ["Within 1.5 eV of the Fermi level the density of states, per eV and atom and averaged over about 0.1 eV, is highest (0.56) at the upper end of that range. Within 1.5 eV of the Fermi level it is lowest (0.20) at +0.50 eV."]}, "run_times": {"this_property": ["Our DFT code, r²SCAN single point with density of states (6 atoms, 900 k-points, 4,624-point k-mesh for the density of states, spin-polarised): 42 s on 16 vCPUs (AMD EPYC)."]}}